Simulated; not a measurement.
{"formula": "Ba7Ge6", "space_group": "Pnma", "property": "relaxed structure and formation energy", "method": {"name": "r²SCAN", "program": "dft", "known_error": "On alloys and other crystals with few anions or none in our tests, it missed measured formation enthalpies by 0.05 eV per atom and volumes by 1.5% on average. Its competing phases and elements may have used any of our builds. Put on one zero, their energies agreed within 0.13 meV per atom in nine of ten, but about one magnetic run in fifty ended in another state."}, "notes": ["A learned potential took the relaxation's first steps, and DFT finished it. No distortion of lower symmetry was looked for, except any that an order of spins or orbitals brings, so the crystal may be unstable against one.", "The hull is built from a list of measured and predicted phases of these elements, in the same method. Most of those were relaxed by a learned potential and then loosely by DFT, which in a few left the potential's cell as it was.", "The states at the Fermi level are averaged over about 0.1 eV.", "A label such as Ba1 counts that element's sites, in the structure's order.", "The formation energy is relative to bcc Ba and diamond Ge.", "Our list of phases has no other structure of this formula, so none was compared."], "structure": {"cell": {"a": 8.187, "b": 24.761, "c": 9.043}, "sites": [["Ba", "4c", 0.215, 0.25, 0.0329], ["Ba", "8d", 0.0412, 0.1619, 0.6822], ["Ba", "8d", 0.1142, 0.6411, 0.8134], ["Ba", "8d", 0.1569, 0.5186, 0.1775], ["Ge", "4c", 0.1175, 0.25, 0.388], ["Ge", "4c", 0.3353, 0.25, 0.5828], ["Ge", "8d", 0.0064, 0.55, 0.5339], ["Ge", "8d", 0.216, 0.0951, 0.9759]], "relaxed_in": "r²SCAN", "before_relaxation": {"source": "a calculated one from the Materials Project", "space_group": "Pnma", "cell": {"a": 8.201, "b": 24.946, "c": 9.095}, "sites": [["Ba", "4c", 0.21, 0.25, 0.032], ["Ba", "8d", 0.0363, 0.1616, 0.6824], ["Ba", "8d", 0.1233, 0.6396, 0.8155], ["Ba", "8d", 0.1554, 0.5192, 0.1764], ["Ge", "4c", 0.1111, 0.25, 0.3872], ["Ge", "4c", 0.3302, 0.25, 0.584], ["Ge", "8d", 0.0056, 0.5506, 0.5347], ["Ge", "8d", 0.2111, 0.0952, 0.9749]]}}, "values": {"formation_energy_eV_per_atom": -0.691, "energy_above_hull_meV_per_atom": 10, "cohesive_energy_eV_per_atom": 3.58, "band_gap_eV": 0.0, "states_at_fermi_level_per_eV_per_atom": 0.59, "unenhanced_sommerfeld_coefficient_mJ_per_K2_per_mol_of_atoms": 1.38, "density_g_per_cm3": 5.06, "volume_Å3_per_atom": 35.25, "magnetic_order": "none", "dimensions_of_bonding": 3, "is_polar": false, "nearest_neighbours_Å": {"Ge–Ge": 2.51, "Ba–Ge": 3.28}, "neighbours": {"Ba1": "6 Ge (3 at 3.28 to 3.37 and 3 at 3.87 to 4.19 Å) and 8 Ba (4 at 3.96, 2 at 4.06 and 2 at 4.10 Å) [2 more Ge at 4.94 to 5.07 Å]", "Ba2": "6 Ge at 3.37 to 3.50 Å and 3 Ba (1 at 3.96 and 2 at 4.10 Å)", "Ba3": "7 Ge at 3.50 to 4.16 Å and 8 Ba at 3.96 to 4.55 Å", "Ba4": "7 Ge at 3.39 to 3.85 Å and 8 Ba at 4.10 to 4.55 Å", "Ge1 and Ge4": "1 Ge at 2.51 to 2.59 Å and 8 Ba at 3.31 to 3.87 Å", "Ge2": "1 Ge at 2.51 Å and 8 Ba (7 at 3.28 to 3.66 and 1 at 4.19 Å)", "Ge3": "2 Ge at 2.55 and 2.59 Å (114° apart) and 7 Ba (6 at 3.39 to 3.54 and 1 at 4.16 Å)"}, "lowest_mixture_of_other_formulas": [{"formula": "BaGe", "space_group": "Cmcm", "share_of_atoms": 0.769, "formation_energy_eV_per_atom": -0.719, "structure_is_from": "the Materials Project"}, {"formula": "Ba2Ge", "space_group": "Pnma", "share_of_atoms": 0.231, "formation_energy_eV_per_atom": -0.64, "structure_is_from": "the Materials Project"}], "energy_above_that_mixture_meV_per_atom": 10}, "notes_on_the_results": {"notes": ["The relaxed crystal is itself among the listed phases, one from the Materials Project, and the Materials Project or the COD lists a sample in its space group.", "No moments survive from a start with parallel spins."]}, "run_times": {"relaxation_and_ground_state": ["The learned potential PET-MAD, first guess at the structure, which DFT may not use (52 atoms): 16 s on 4 vCPUs (AMD EPYC).", "r²SCAN single point, 3 runs (52 atoms): from 24 s (18 k-points, light settings) to 45 s (18 k-points, spin-polarised, light settings) on 16 vCPUs (AMD EPYC), summing to 1.9 min.", "r²SCAN relaxation, 3 runs (52 atoms): from 51 s (60 k-points, 2 steps) to 65 s (24 k-points, 4 steps) on 16 vCPUs (AMD EPYC), summing to 3.0 min.", "r²SCAN single point with band energies (52 atoms, 32 k-points, bands at 47 k-points): 87 s on 16 vCPUs (AMD EPYC).", "Together these used 1.7 vCPU-hours."]}}